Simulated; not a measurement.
{"formula": "Ir5Zn2SiB2", "space_group": "P4/mbm", "property": "optical response and colour of a metal", "method": {"name": "r²SCAN", "program": "dft", "known_error": "In our tests on 21 metals, its reflectance near 633 nm missed the measured one by 4 percentage points in the median, but by 19 to 28 in copper, TiN and AuAl₂, and in an earlier test by 38 in VN."}, "notes": ["The spectrum is that of independent particles, without local fields or spin–orbit coupling. The free electrons' damping isn't calculated, but taken as 0.1 eV. The transitions between bands are smeared by 0.1 eV, and their lifetimes, which would smooth peaks and dips, are left out.", "A reflectance is a flat surface's at normal incidence, and the colour is that of its mirror reflection in daylight. They and ε are means over polarisations. The film is free-standing and has that mean ε, and the sunlight is AM1.5G. The sphere is far smaller than the wavelength, and a value for a range is a mean over photon energy.", "The lowest plasmon is taken as the first energy at which ε₁ rises through zero with an ε₂ under 2, or under 5 if that zero is sharp. The strongest peak of energy loss can lie far higher. Over 8 eV ε₁ often grazes zero, so the plasmon can be many eV wide, and another zero could have counted. Its energy hasn't been tested against measurement."], "values": {"unscreened_plasma_energy_of_free_electrons_eV": 3.79, "least_unscreened_plasma_energy_over_polarisations_eV": 3.15, "polarisation_of_plasmon_and_onset": "along c", "lowest_plasmon_eV": 22.06, "interband_onset_eV": null, "reflectance_percent": {"450 nm": 44, "550 nm": 48, "633 nm": 48, "650 nm": 47}, "permittivity_at_633_nm": {"ε1": 9.1, "ε2": 18}, "interband_ε2": {"0.5 eV": 32, "0.75 eV": 27, "1 eV": 24, "1.25 eV": 19, "1.5 eV": 15, "2 eV": 18, "3 eV": 14, "5 eV": 11}, "colour_CIELAB": {"L*": 74, "a*": -1, "b*": 4, "C*": 4}, "sunlight_absorbed_by_an_opaque_piece_percent": 50, "daylight_through_a_10_nm_film_percent": 25, "width_of_hyperbolic_range_eV": 0.0, "absorption_of_a_small_sphere_in_water_um2_per_um3": {"400 to 700 nm": 12, "700 to 1350 nm": 6.7}, "mean_interband_ε2_from_800_to_2500_nm": 22}, "structure": {"cell": {"a": 9.312, "c": 2.857}, "sites": [["Ir", "2c", 0, 0.5, 0.5], ["Ir", "8j", 0.0794, 0.2053, 0.5], ["Zn", "4g", 0.1739, 0.6739, 0], ["Si", "2a", 0, 0, 0], ["B", "4g", 0.3729, 0.8729, 0]], "relaxed_in": "r²SCAN", "starting_structure": "a calculated one from the Alexandria database"}, "ground_state": {"method": "r²SCAN", "program": "dft", "energy_above_hull_meV_per_atom": 18, "magnetic_order": "none"}, "notes_on_the_results": {"notes": ["The free electrons' plasma energy is 3.79 eV (3.1 across c and 4.8 along c). The plasmon is given for light polarised along c, where the crystal conducts best. That polarisation's ε₁ first rises through zero at 1.19 eV, but with an ε₂ of 7.3 that is too damped to count as a plasmon. The lowest zero that is sharp, or has little loss, is the plasmon at 22.06 eV.", "Up to 8 eV, the mean ε₂ of the transitions between bands has a local peak of 19 at 2.1 eV. For light polarised along c, the ε₂ of the transitions between bands is already over 1 at 0.3 eV, the lowest energy that is looked at, so no onset is given. A clear window, in which it stays under 1 just above the plasmon, is looked for only where the plasmon lies under 5 eV.", "At 633 nm, depending on the polarisation, it reflects 50% across c and 43% along c, a contrast of 6 points by the unrounded values.", "Between 0.5 and 5 eV, a small sphere of it in water absorbs with its most prominent peak at 1.11 eV, where its cross-section for each volume is 8.2 μm² per μm³ and ε is −2.9 + 7.0i for the polarisation that absorbs most. By 5 eV that cross-section has risen further, to 41. The sphere's plasmon needs ε₁ near −3.5 and a small ε₂.", "From 0.57 eV to 1.19 eV, ε₁ is negative for one polarisation and positive for another, and that is the widest of several such stretches. But to count as hyperbolic it has to be larger in size than ε₂ in both, and no such range is 0.05 eV wide. Within that stretch it comes nearest at 0.75 eV, where ε is 8.5 + 39i across c and −34 + 11i along c."]}, "run_times": {"this_property": ["r²SCAN single point with independent-particle optics (20 atoms, 256 k-points, 249 bands, k·p interpolation between the k-points): 7.0 min on 4 vCPUs (Intel Xeon)."]}}